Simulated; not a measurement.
{"formula": "Bi4As2S3", "space_group": "P-3m1", "property": "Bader charges", "method": {"name": "r²SCAN+rVV10, with Bader's analysis of the density", "program": "our DFT code", "known_error": "In our tests on over 100 crystals, our DFT code's and VASP's mean charges of an element differed by 0.01 e in the median, and by about 0.3 e at most, in perchlorates, where our DFT code's match a calculation with all the electrons."}, "notes": ["Sites are numbered by element in the order of the structure's list, and are given only where an element's atoms differ by 0.05 e or more.", "A Bader charge is not an oxidation state: in a salt it's usually smaller, and in an alloy it also counts how the atoms share the space.", "Our own script averages the atoms' charges, and gives any maximum of the density on a bond between two like atoms of a non-metal or metalloid to those atoms.", "The values leave out spin–orbit coupling.", "The remaining notes are on the crystal's structure and ground state.", "Without spin–orbit coupling, the gap in r²SCAN+rVV10 of a compound of Pb, Bi or Po can be far wider than the real one, as it is in PbTe and Bi₂Te₃.", "With spin–orbit coupling a gap in r²SCAN+rVV10 is usually too narrow, so it needn't be nearer the real one than the gap without."], "caution": "The crystal's structure or ground state is in some doubt; see the notes after the results.", "values": {"mean_charges_e": {"Bi": 1.05, "As": -0.83, "S": -0.84}, "charges_of_unlike_sites_e": {"Bi1": 1.14, "Bi2": 0.95, "S1": -0.97, "S2": -0.78}, "mean_basin_volumes_Å3": {"Bi": 24.2, "As": 27.5, "S": 28.5}}, "structure": {"cell": {"a": 4.109, "c": 16.236}, "sites": [["Bi", "2c", 0, 0, 0.334], ["Bi", "2d", "1/3", "2/3", 0.1126], ["As", "2d", "1/3", "2/3", 0.7886], ["S", "1a", 0, 0, 0], ["S", "2d", "1/3", "2/3", 0.418]], "relaxed_in": "r²SCAN+rVV10", "starting_structure": "a calculated one from the Alexandria database"}, "ground_state": {"method": "r²SCAN+rVV10", "program": "our DFT code", "energy_above_hull_meV_per_atom": 60, "magnetic_order": "none"}, "notes_on_the_results": {"notes": ["The remaining notes are on the crystal's structure and ground state.", "The crystal's relaxation moved far from the starting structure."]}, "run_times": {"this_property": ["Our DFT code, r²SCAN+rVV10 single point with Bader charges (9 atoms, 225 k-points): 22 s on 4 vCPUs (AMD EPYC)."]}}